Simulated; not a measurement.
{"property": "adsorption energy", "adsorbate": "XeF2", "adsorbate_name": "xenon difluoride", "adsorbate_formula": "F2Xe", "surface": "bare Ir(111)", "series": ["Adsorption of fluorinating gases on bare Ir(111), changing the gas", "Adsorption of XeF2 on the close-packed faces of bare metals, changing the metal"], "definition": "The energy of the slab with one adsorbate, less those of the relaxed clean slab and the free adsorbate, so that a negative one means binding. It has no zero-point, thermal or spin–orbit term.", "method": "Plane-wave PAW DFT, with a dipole correction and Gaussian smearing of 0.2 eV, extrapolated to none. r²SCAN+rVV10 relaxed the slabs at a cutoff of 570 eV with a shifted 2×2 mesh, and their energies are single points with a shifted 3×3 mesh. rev-vdW-DF2 and vdW-DF2 each relaxed the lowest structure and its references again, with no search of its own (so a looser form may be lower in it) and with the slab scaled to its own lattice, at 510 eV (570 for vdW-DF2). The free adsorbate is in a box, at Γ with 0.01 eV of smearing. The DFT code's cutoffs are the middle of a smooth edge, and its single points have its search for lower electronic states. The slab's runs have no spin.", "slab": "The slab was cut from the bulk crystal, with 4 atomic layers. The lowest 2 are held at the bulk's places. Its cell has 64 Ir, and one adsorbate on one side, which is 0.98 per nm².", "search": "The learned potential PET-MAD with D3 and another learned potential proposed poses from 208 starts and 24 further moves. DFT took a few steps in 12 trials, and went on to relax 6. The search was for the whole molecule, and didn't look for its reactions, whose products may lie much lower. Starts were put in contact, so a barrier may lie between the gas and a structure here.", "known_errors": "Against 21 measured energies of atoms, CH₃, CO and NO on late transition metals, most at a higher coverage than ours, r²SCAN+rVV10 failed our check. It missed them by 0.55 eV on average (23% of their mean), always binding too strongly, and changes between like cases by 0.14 eV (38%). The other methods' errors in the energies were 20% in rev-vdW-DF2, 8% in vdW-DF2 and 8% in RPBE. For CO and NO alone r²SCAN+rVV10's error was 51%, and it put CO on another site on 4 of 5 metals where it is measured on top. None of those adsorbates had F or Xe. Against the RPA on its own structures, on Cu, Ru, Mo and TiN, r²SCAN+rVV10 bound molecules more strongly by 0.42 eV on average (44%, in 38 cases), and atoms and radicals by 0.45 eV (12%, in 17). rev-vdW-DF2 did so by 21% and 13%. In 70 random cases, two searches that were at least as thorough as this one differed by over 0.05 eV in five (by up to 1.2 eV, or about 50%), and in a sixth only one of them found a minimum with the molecule whole. So a lower structure is missed in a few per cent or more. In 25 cases, 1.3 to 2 times the area moved the energy by 0.02 eV on average (1%), and 0.19 at most. On ten metallic faces two more held layers moved CO's and O's energies by 0.06 eV on average (2%), and by 0.13 at most. ", "outcome": "No start stayed whole when DFT relaxed it, even one that began with no bond to the surface, so there is no value for the whole adsorbate. The rest is for the lowest product of those starts or of the same at other sites, which needn't be the lowest that there is.", "energy_of_that_product_eV": {"r²SCAN+rVV10": -4.11, "rev-vdW-DF2": -3.57, "vdW-DF2": -3.7}, "agreement": "The 3 functionals agree on the sign. They span 0.54 eV, or 13% of r²SCAN+rVV10's value.", "in_r²SCAN+rVV10": {"geometry": {"about": "A bond here is a distance within 0.4 Å of the sum of two covalent radii, or 0.3 Å with H.", "binding": "It is split into Xe (bonded to the surface's Ir) and 2 × F (bonded to the surface's Ir). Within the adsorbate 2 Xe–F bonds opened.", "bonds_to_the_surface": {"adsorbate F (which had bonds to 1 Xe) to surface Ir": {"ang": [1.94, 1.94], "bond_index_ICOBI": [0.42, 0.42]}, "adsorbate Xe (which had bonds to 2 F) to surface Ir": {"ang": [3.01], "bond_index_ICOBI": [0.14]}}, "height_of_its_lowest_F_over_the_outermost_Ir_ang": 1.99, "largest_move_in_the_slab_but_for_H_ang": {"Ir": 0.06}, "shortest_distance_to_its_periodic_images_ang": 7.91}, "rVV10's_term_within_the_whole_eV": -0.38, "bader_charges_e": {"net_on_the_adsorbate's_atoms": -1.05, "at_its_closest_bonds_before_and_after": {"adsorbate F (which had bonds to 1 Xe)": [-0.6, -0.6], "adsorbate Xe (which had bonds to 2 F)": [1.21, 0.15], "surface Ir": [-0.07, 0.34]}}, "dipole_of_the_free_adsorbate_debye": 0.0, "work_function_clean_and_covered_eV": [5.63, 5.68], "d_band_centre_of_the_clean_site_from_the_fermi_level_eV": {"Ir": -2.32}, "other_relaxed_structures": [{"binding": "It is split into FXe (bonded to the surface's Ir) and F (bonded to the surface's Ir). Within the adsorbate 1 Xe–F bond opened.", "energy_from_the_same_zero_eV": -1.87}], "structure": {"about": "In Å, from the slab's nearest atom, with z along the outward normal.", "cell_ang": [[10.844, 0.0, 0.0], [-5.422, 9.391, 0.0], [0.0, 0.0, 28.0]], "adsorbate": ["Xe 1.38 -2.56 2.99", "F -0.08 0.06 1.94", "F 2.83 0.07 1.94"], "nearest_atoms_of_the_slab": ["Ir 0.00 0.00 0.00", "Ir 2.77 0.00 0.00", "Ir 1.39 -2.39 -0.02", "Ir 4.10 2.36 -0.07", "Ir -1.34 2.37 -0.06", "Ir -2.71 -0.01 -0.06", "Ir 5.48 -0.01 -0.06", "Ir 1.38 2.38 -0.06", "Ir -1.36 -2.38 -0.06", "Ir 4.13 -2.38 -0.06"]}}, "as_the_other_functionals_relaxed_it": {"rev-vdW-DF2": {"lattice_longer_by_percent": 0.6, "bond_from_its_F_to_Ir_ang": 1.96}, "vdW-DF2": {"lattice_longer_by_percent": 4.0, "binding": "It is split into Xe (with no bond to the surface) and 2 × F (bonded to the surface's Ir). Within the adsorbate 2 Xe–F bonds opened.", "bond_from_its_F_to_Ir_ang": 1.99}}, "orbital_levels_from_the_vacuum_eV": {"about": "An empty level within 1.2 eV of the vacuum is left out.", "r²SCAN+rVV10": {"free_adsorbate": {"highest_filled": -8.55, "lowest_empty": -3.85}}}, "runs_below": "They are those on the slab with its adsorbate, and any that ran out of memory. The references' had like inputs, and are left out with their warnings. The first steps were stopped after six on purpose, which the DFT code can call a failure.", "run_times": ["relaxations with a learned potential, and not DFT (67 atoms): 14 s on one shared H100.", "search for poses with the learned potential PET-MAD-S 1.6.0 and D3 (67 atoms): 523 s on 16 vCPUs (Intel Xeon).", "r²SCAN+rVV10 first steps from several poses in the DFT code, 4 runs (67 atoms): 249 to 1,097 s each on 8 vCPUs (AMD EPYC, Intel Xeon).", "r²SCAN+rVV10 relaxation, 5 runs (67 atoms): 324 to 1,023 s each on 8 vCPUs (AMD EPYC, Intel Xeon).", "r²SCAN+rVV10 single point, 2 runs (67 atoms): 739 to 898 s each on 8 vCPUs (Intel Xeon).", "rev-vdW-DF2 relaxation (67 atoms): 86 s on 8 vCPUs (AMD EPYC).", "rev-vdW-DF2 single point (67 atoms): 209 s on 8 vCPUs (Intel Xeon).", "vdW-DF2 relaxation (67 atoms): 607 s on 8 vCPUs (Intel Xeon).", "vdW-DF2 single point (67 atoms): 253 s on 8 vCPUs (Intel Xeon)."]}